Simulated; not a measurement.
{"formula": "CaZn4Ge3", "space_group": "P4/mmm", "property": "relaxed structure and formation energy", "method": {"name": "r²SCAN", "program": "dft", "known_error": "On alloys and other crystals with few anions or none in our tests, it missed measured formation enthalpies by 0.05 eV per atom and volumes by 1.5% on average. Its competing phases and elements may have used any of our builds. Put on one zero, their energies agreed within 0.13 meV per atom in nine of ten, but about one magnetic run in fifty ended in another state."}, "notes": ["A learned potential took the relaxation's first steps, and DFT finished it. No distortion of lower symmetry was looked for, except any that an order of spins or orbitals brings, so the crystal may be unstable against one.", "The hull is built from a list of measured and predicted phases of these elements, in the same method. Most of those were relaxed by a learned potential and then loosely by DFT, which in a few left the potential's cell as it was.", "The states at the Fermi level are averaged over about 0.1 eV.", "A label such as Ge1 counts that element's sites, in the structure's order.", "The formation energy is relative to fcc Ca, hcp Zn and diamond Ge.", "Our list of phases has no other structure of this formula, so none was compared."], "values": {"formation_energy_eV_per_atom": -0.202, "energy_above_hull_meV_per_atom": 62, "cohesive_energy_eV_per_atom": 2.65, "band_gap_eV": 0.0, "states_at_fermi_level_per_eV_per_atom": 0.17, "unenhanced_sommerfeld_coefficient_mJ_per_K2_per_mol_of_atoms": 0.4, "density_g_per_cm3": 5.79, "volume_Å3_per_atom": 18.61, "magnetic_order": "none", "dimensions_of_bonding": 3, "is_polar": false, "nearest_neighbours_Å": {"Ge–Ge": 2.47, "Zn–Ge": 2.53, "Ca–Ge": 3.29}, "neighbours": {"Ca": "8 Ge at 3.29 Å and 8 Zn at 3.35 Å", "Zn": "4 Ge (2 at 2.53 and 2 at 2.59 Å), 5 Zn (1 at 2.89 and 4 at 3.05 Å) and 2 Ca at 3.35 Å", "Ge1": "8 Zn at 2.59 Å [cube]", "Ge2": "1 Ge at 2.47 Å, 4 Zn at 2.53 Å and 4 Ca at 3.29 Å"}, "lowest_mixture_of_other_formulas": [{"formula": "Ca2Zn6Ge3", "space_group": "P-62m", "share_of_atoms": 0.617, "formation_energy_eV_per_atom": -0.373, "structure_is_from": "OQMD"}, {"formula": "Ge", "share_of_atoms": 0.207}, {"formula": "Ca4Zn51", "space_group": "R-3", "share_of_atoms": 0.176, "formation_energy_eV_per_atom": -0.196, "structure_is_from": "the Materials Project"}], "energy_above_that_mixture_meV_per_atom": 62}, "structure": {"cell": {"a": 4.308, "c": 8.021}, "sites": [["Ca", "1a", 0, 0, 0], ["Zn", "4i", 0, 0.5, 0.32], ["Ge", "1b", 0, 0, 0.5], ["Ge", "2h", 0.5, 0.5, 0.1539]], "relaxed_in": "r²SCAN", "before_relaxation": {"source": "a calculated one from the Alexandria database", "space_group": "P4/mmm", "cell": {"a": 4.407, "c": 7.99}, "sites": [["Ca", "1a", 0, 0, 0], ["Zn", "4i", 0, 0.5, 0.3212], ["Ge", "1b", 0, 0, 0.5], ["Ge", "2h", 0.5, 0.5, 0.1552]]}}, "notes_on_the_results": {"notes": ["No lower state came from starting with parallel spins.", "Its electrons could fill whole bands, but these overlap the next by at least 0.85 eV."]}, "run_times": {"relaxation_and_ground_state": ["The learned potential PET-MAD, first guess at the structure, which DFT may not use (8 atoms): 21 s on 4 vCPUs (Intel Xeon).", "r²SCAN single point, 5 runs (8 atoms): from 6 s (192 k-points, light settings) to 12 s (576 k-points) on 4 vCPUs (AMD EPYC), summing to 47 s.", "r²SCAN relaxation (8 atoms, 294 k-points, 6 steps): 19 s on 4 vCPUs (AMD EPYC).", "r²SCAN single point with band energies (8 atoms, 294 k-points, bands at 158 k-points): 12 s on 4 vCPUs (AMD EPYC).", "Together these used 6.6 vCPU-minutes."]}}